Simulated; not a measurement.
{"formula": "BaCa2Ti2H14", "space_group": "I4/mmm", "property": "infrared spectrum", "method": {"name": "r²SCAN, from the harmonic vibrations at Γ and the Born charges", "program": "dft", "known_error": "In our tests of r²SCAN on 200 measured infrared and Raman lines of 41 crystals, half of the frequencies were within 1.6% and nine in ten within 7%, soft ones worst, but no intensity was compared with a measurement."}, "notes": ["Only a few kinds of bond are examined in naming a mode's motion, so it may also stretch others.", "The lines are at their harmonic, transverse frequencies. Stability away from Γ wasn't calculated. Intensities are areas, averaged over directions and for a mole of the formula as it's written. A relative one has the largest as 100, and is null where symmetry forbids the line. Brackets give the direction of the field that is absorbed. Only the main shares of the kinetic energy are given.", "The remaining notes are on the crystal's structure and ground state.", "The gap in r²SCAN is typically 20 to 30% too narrow, by our tests."], "caution": "Some of these results are doubtful; see the notes after them.", "structure": {"cell": {"a": 5.191, "c": 13.646}, "sites": [["Ba", "2a", 0, 0, 0], ["Ca", "4d", 0, 0.5, 0.25], ["Ti", "4e", 0, 0, 0.4039], ["H", "4e", 0, 0, 0.2703], ["H", "8j", 0.2392, 0.5, 0], ["H", "16m", 0.2345, 0.2345, 0.3585]], "relaxed_in": "r²SCAN", "starting_structure": "a calculated one from the Open Quantum Materials Database"}, "values": {"infrared_active_lines": 14, "strongest_line_cm-1": 1150, "its_intensity_km_per_mol": 8914, "total_intensity_km_per_mol": 25451, "highest_polar_longitudinal_frequency_cm-1": 1483, "lines": [{"frequency_cm-1": 106, "symmetry": "Eu (⊥ c)", "relative_intensity": 0, "raman_active": false, "kinetic_energy": "Ba 56%, Ca 30%"}, {"frequency_cm-1": 117, "symmetry": "A2u (∥ c)", "relative_intensity": 0, "raman_active": false, "kinetic_energy": "Ba 58%, Ti 27%"}, {"frequency_cm-1": 176, "symmetry": "B1g", "relative_intensity": null, "raman_active": true, "kinetic_energy": "Ca 100%"}, {"frequency_cm-1": 186, "symmetry": "Eu (⊥ c)", "relative_intensity": 13, "raman_active": false, "kinetic_energy": "Ti 49%, Ca 44%"}, {"frequency_cm-1": 195, "symmetry": "Eg", "relative_intensity": null, "raman_active": true, "kinetic_energy": "Ca 95%"}, {"frequency_cm-1": 226, "symmetry": "Eg", "relative_intensity": null, "raman_active": true, "kinetic_energy": "Ti 86%", "motion": "turns Ti₂H₁₄ groups"}, {"frequency_cm-1": 237, "symmetry": "A2u (∥ c)", "relative_intensity": 8, "raman_active": false, "kinetic_energy": "Ca 62%, Ti 34%"}, {"frequency_cm-1": 381, "symmetry": "A1g", "relative_intensity": null, "raman_active": true, "kinetic_energy": "Ti 96%", "motion": "bends Ti₂H₁₄ groups"}, {"frequency_cm-1": 529, "symmetry": "A2g", "relative_intensity": null, "raman_active": false, "kinetic_energy": "H 100%", "motion": "turns Ti₂H₁₄ groups"}, {"frequency_cm-1": 611, "symmetry": "Eu (⊥ c)", "relative_intensity": 11, "raman_active": false, "kinetic_energy": "H 99%", "motion": "bends Ti₂H₁₄ groups"}, {"frequency_cm-1": 631, "symmetry": "Eg", "relative_intensity": null, "raman_active": true, "kinetic_energy": "H 94%", "motion": "bends Ti₂H₁₄ groups"}, {"frequency_cm-1": 723, "symmetry": "A1u", "relative_intensity": null, "raman_active": false, "kinetic_energy": "H 100%", "motion": "bends Ti₂H₁₄ groups"}, {"frequency_cm-1": 800, "symmetry": "Eu (⊥ c)", "relative_intensity": 14, "raman_active": false, "kinetic_energy": "H 99%", "motion": "bends Ti₂H₁₄ groups"}, {"frequency_cm-1": 818, "symmetry": "A2g", "relative_intensity": null, "raman_active": false, "kinetic_energy": "H 100%", "motion": "bends Ti₂H₁₄ groups"}, {"frequency_cm-1": 843, "symmetry": "Eg", "relative_intensity": null, "raman_active": true, "kinetic_energy": "H 98%", "motion": "bends Ti₂H₁₄ groups"}, {"frequency_cm-1": 888, "symmetry": "Eu (⊥ c)", "relative_intensity": 8, "raman_active": false, "kinetic_energy": "H 96%", "motion": "bends Ti₂H₁₄ groups"}, {"frequency_cm-1": 903, "symmetry": "B2u", "relative_intensity": null, "raman_active": false, "kinetic_energy": "H 100%", "motion": "bends Ti₂H₁₄ groups"}, {"frequency_cm-1": 918, "symmetry": "B1g", "relative_intensity": null, "raman_active": true, "kinetic_energy": "H 100%", "motion": "bends Ti₂H₁₄ groups"}, {"frequency_cm-1": 929, "symmetry": "B1u", "relative_intensity": null, "raman_active": false, "kinetic_energy": "H 100%", "motion": "bends Ti₂H₁₄ groups"}, {"frequency_cm-1": 936, "symmetry": "A2u (∥ c)", "relative_intensity": 13, "raman_active": false, "kinetic_energy": "H 97%", "motion": "bends Ti₂H₁₄ groups"}, {"frequency_cm-1": 940, "symmetry": "B2g", "relative_intensity": null, "raman_active": true, "kinetic_energy": "H 100%", "motion": "bends Ti₂H₁₄ groups"}, {"frequency_cm-1": 959, "symmetry": "A1g", "relative_intensity": null, "raman_active": true, "kinetic_energy": "H 99%", "motion": "bends Ti₂H₁₄ groups"}, {"frequency_cm-1": 970, "symmetry": "Eg", "relative_intensity": null, "raman_active": true, "kinetic_energy": "H 99%", "motion": "stretches Ti–H antisymmetrically"}, {"frequency_cm-1": 1006, "symmetry": "Eu (⊥ c)", "relative_intensity": 1, "raman_active": false, "kinetic_energy": "H 100%", "motion": "bends Ti₂H₁₄ groups"}, {"frequency_cm-1": 1042, "symmetry": "Eg", "relative_intensity": null, "raman_active": true, "kinetic_energy": "H 99%", "motion": "bends Ti₂H₁₄ groups"}, {"frequency_cm-1": 1075, "symmetry": "B2g", "relative_intensity": null, "raman_active": true, "kinetic_energy": "H 100%", "motion": "bends Ti₂H₁₄ groups"}, {"frequency_cm-1": 1150, "symmetry": "A2u (∥ c)", "relative_intensity": 100, "raman_active": false, "kinetic_energy": "H 92%", "motion": "stretches Ti–H"}, {"frequency_cm-1": 1153, "symmetry": "B2u", "relative_intensity": null, "raman_active": false, "kinetic_energy": "H 100%", "motion": "stretches Ti–H antisymmetrically"}, {"frequency_cm-1": 1252, "symmetry": "B1g", "relative_intensity": null, "raman_active": true, "kinetic_energy": "H 100%", "motion": "stretches Ti–H"}, {"frequency_cm-1": 1277, "symmetry": "A1g", "relative_intensity": null, "raman_active": true, "kinetic_energy": "H 98%", "motion": "stretches Ti–H antisymmetrically"}, {"frequency_cm-1": 1278, "symmetry": "Eu (⊥ c)", "relative_intensity": 7, "raman_active": false, "kinetic_energy": "H 99%", "motion": "stretches Ti–H"}, {"frequency_cm-1": 1330, "symmetry": "B1u", "relative_intensity": null, "raman_active": false, "kinetic_energy": "H 100%", "motion": "stretches Ti–H antisymmetrically"}, {"frequency_cm-1": 1333, "symmetry": "A2u (∥ c)", "relative_intensity": 12, "raman_active": false, "kinetic_energy": "H 100%", "motion": "stretches Ti–H"}, {"frequency_cm-1": 1341, "symmetry": "B2g", "relative_intensity": null, "raman_active": true, "kinetic_energy": "H 100%", "motion": "stretches Ti–H antisymmetrically"}, {"frequency_cm-1": 1356, "symmetry": "Eu (⊥ c)", "relative_intensity": 93, "raman_active": false, "kinetic_energy": "H 96%", "motion": "stretches Ti–H antisymmetrically"}, {"frequency_cm-1": 1363, "symmetry": "Eg", "relative_intensity": null, "raman_active": true, "kinetic_energy": "H 97%", "motion": "stretches Ti–H antisymmetrically"}, {"frequency_cm-1": 1382, "symmetry": "A1g", "relative_intensity": null, "raman_active": true, "kinetic_energy": "H 99%", "motion": "stretches Ti–H symmetrically"}, {"frequency_cm-1": 1465, "symmetry": "A2u (∥ c)", "relative_intensity": 4, "raman_active": false, "kinetic_energy": "H 100%", "motion": "stretches Ti–H"}, {"frequency_cm-1": 1508, "symmetry": "A1g", "relative_intensity": null, "raman_active": true, "kinetic_energy": "H 99%", "motion": "stretches Ti–H symmetrically"}]}, "ground_state": {"method": "r²SCAN", "program": "dft", "energy_above_hull_meV_per_atom": 0, "magnetic_order": "none"}, "notes_on_the_results": {"notes": ["By symmetry, the optical modes are 5A1g + 3B1g + 3B2g + 7Eg, seen in Raman spectra alone; 6A2u + 8Eu, seen in infrared spectra alone; and A1u + 2A2g + 2B1u + 2B2u, seen in neither.", "The second strongest line, at 1356 cm⁻¹, is 93% as strong as the strongest, so a small error could make them change places.", "The Born charges, as means over directions and each element's atoms, are 2.76 for Ba, 2.44 for Ca, 1.01 for Ti and −0.69 for H. A line's dipole needn't follow from the mean Born charges, since their principal values run from 1.96 to 3.16 for Ba, from 0.45 to 2.12 for Ti and from −1.42 to −0.20 for H."]}, "run_times": {"this_property": ["r²SCAN DFPT Γ-point phonons, permittivity and Born charges with their ground state (19 atoms, 100 k-points, further k-points of its own for the field's response): 27 s on 16 vCPUs (AMD EPYC)."]}}